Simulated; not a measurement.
{"material": "amorphous Sb₅₀Te₅₀", "family": "selector and phase-change alloys", "design": {"base": "Te", "second": "Sb", "second_percent": 50, "third": null, "third_percent": 0, "fourth": null, "fourth_percent": 0}, "nominal_atomic_percent": {"Sb": 50.0, "Te": 50.0}, "method": "One cell of this glass, which learned potentials quenched from the melt and DFT then relaxed. One cell's values scatter about the glass's. The melts were cooled under a load, which was chosen to bring six trial glasses near their measured densities. So fast a quench leaves more disorder than a real glass has, and the composition may really crystallise or unmix. VASP then calculated the cells in r²SCAN+rVV10 at one k-point, without spin. A cell counts as relaxed if no force is over 0.15 eV/Å. A learned potential proposes how the ions follow a strain or a field, and directions in which it slides are pinned. That can leave one cell's modulus a fifth too high. The moduli are Voigt's averages, an upper bound. Neighbours are counted within 0.4 Å of the sum of their covalent radii but not across four-membered rings, and their means are over the atoms. The mean bond length averages each kind of bond's median. The formation energy is from the elements' crystals and molecules, whose runs had their own cutoff and k-meshes, with no correction. The electrons' responses are plain r²SCAN's. The spectrum is of independent electrons on a finer mesh, with the empty bands raised by HSE06's shift. Tauc's line is fitted where α is 100,000 to 400,000 per cm. The index is at 1550 nm, from that spectrum alone. The index leaves out the defects' absorption, below the Tauc gap or under 0.25 eV in r²SCAN. A nearly gapless cell's index can be a fifth from the others'.", "check_against_measurements": {"summary": "Against measurements on chalcogenide films and glasses, this method's mean error, and its root-mean-square error in a change, were: density 3% low and 4% (32 cases, and 1 with no value); Young's modulus 14% low and 20% (32 cases); index 7% high and 11% (18 cases); dielectric constant κ 4% high and 24% (8 cases, and 2 with no value); Tauc gap 22% low and 29% (27 cases). Over amorphous materials of all sorts, they were 1% high and 2% for 50 bond lengths, and 1% high and 13% for 53 coordination numbers. Between like materials the Tauc gap did no better than predicting no change. There were too few cases to judge dielectric constant κ. No formation energy or thermal conductivity was compared.", "properties": {"density": {"bar": "met", "least_change_taken_as_resolved": "10%"}, "Young's modulus": {"bar": "missed, with an error in a change of 20%, against a bar of 13% and 44% for predicting no change", "least_change_taken_as_resolved": "22%"}, "refractive index": {"bar": "missed, with an error in a change of 11%, against a bar of 3.5% and 22% for predicting no change", "least_change_taken_as_resolved": "13%"}, "mean bond length": {"bar": "missed, with an error in a change of 2.7% among films, against a bar of 2% and 22% for predicting no change", "least_change_taken_as_resolved": "4%"}, "mean coordination number": {"bar": "missed, with an error in a change of 13% (15% among films), against a bar of 10% and 69% for predicting no change", "least_change_taken_as_resolved": "17%"}}, "failed": {"Tauc gap, between like materials": "an error in a change of 29%, against a bar of 9% and 24% for predicting no change"}}, "atoms_in_the_cell": {"Sb": 50, "Te": 50}, "density_g_per_cm3": 5.944, "youngs_modulus_gpa": 23.241, "mean_coordination": 2.68, "mean_bond_length_angstrom": 2.905, "formation_energy_ev_per_atom": 0.03, "bulk_modulus_gpa": 18.797, "shear_modulus_gpa": 8.981, "failures": [], "structure_from_the_learned_potential": {"cubic_cell_side_angstrom": 14.915, "positions_angstrom": {"Sb": [[8.002, 11.958, 3.635], [7.208, 7.263, 13.989], [8.062, 8.751, 4.468], [12.541, 12.144, 7.228], [2.197, 4.328, 13.088], [10.277, 3.22, 2.123], [11.101, 6.65, 14.739], [9.664, 13.56, 0.324], [14.167, 3.325, 0.739], [5.829, 2.277, 12.156], [2.308, 9.343, 3.675], [8.614, 3.242, 10.729], [2.171, 12.933, 1.317], [5.313, 2.759, 1.296], [8.469, 14.68, 2.715], [13.455, 5.553, 6.952], [4.685, 6.293, 2.394], [1.144, 5.511, 0.588], [6.777, 8.272, 1.769], [10.667, 6.033, 5.97], [9.029, 14.177, 9.08], [13.438, 9.233, 7.057], [1.571, 13.288, 9.038], [6.948, 9.565, 9.342], [4.554, 1.037, 9.911], [7.396, 14.881, 13.27], [0.809, 5.43, 5.127], [13.486, 13.663, 13.819], [5.387, 10.74, 0.928], [6.559, 4.433, 3.661], [5.681, 4.744, 8.053], [0.048, 9.475, 0.594], [12.951, 4.745, 11.528], [12.981, 0.218, 2.767], [10.501, 6.418, 10.195], [13.069, 0.461, 9.993], [4.541, 6.631, 11.203], [5.691, 1.103, 5.632], [8.613, 10.509, 7.159], [1.916, 7.351, 7.367], [12.917, 2.824, 6.193], [1.472, 0.886, 5.974], [8.001, 10.857, 11.786], [10.694, 14.677, 4.526], [12.231, 10.04, 12.837], [5.303, 0.247, 2.807], [12.346, 12.647, 1.409], [3.636, 12.35, 12.466], [0.443, 6.634, 9.78], [5.084, 11.591, 8.465]], "Te": [[12.376, 5.236, 2.018], [1.997, 7.612, 11.995], [7.477, 13.078, 6.452], [14.644, 2.713, 12.676], [14.899, 11.441, 2.683], [9.762, 8.647, 12.299], [13.814, 8.989, 9.846], [10.507, 8.145, 7.937], [7.631, 6.106, 10.319], [3.738, 14.2, 6.653], [7.546, 6.217, 5.781], [10.804, 8.192, 4.062], [11.183, 11.82, 4.545], [4.566, 7.706, 8.358], [2.716, 10.807, 9.976], [9.903, 0.635, 11.548], [10.36, 11.534, 9.248], [14.636, 13.675, 5.41], [8.409, 10.95, 0.751], [10.885, 12.483, 12.495], [5.875, 13.341, 10.602], [0.654, 0.151, 0.259], [14.882, 7.641, 3.569], [5.623, 9.355, 12.693], [10.74, 3.86, 8.811], [4.161, 3.523, 5.799], [3.584, 1.829, 13.938], [1.349, 10.039, 6.68], [11.87, 9.644, 0.719], [5.005, 13.744, 14.767], [10.641, 4.187, 13.099], [7.088, 2.024, 8.55], [4.271, 7.626, 4.824], [5.078, 11.722, 3.573], [8.5, 5.445, 1.724], [7.863, 2.27, 14.878], [3.506, 4.185, 9.874], [11.343, 0.279, 7.723], [14.564, 2.973, 3.862], [11.765, 0.993, 0.198], [2.476, 0.303, 3.012], [13.615, 6.861, 13.345], [2.985, 8.812, 0.847], [5.057, 5.418, 13.98], [0.444, 11.282, 13.346], [0.401, 1.678, 8.66], [2.146, 14.628, 11.509], [2.659, 4.038, 2.478], [13.887, 12.606, 9.99], [10.231, 3.053, 4.979]]}}, "structure_relaxed_by_dft": {"cubic_cell_side_angstrom": 15.159, "positions_angstrom": {"Sb": [[8.11, 12.161, 3.591], [7.082, 7.226, 14.23], [8.095, 8.886, 4.697], [12.853, 12.438, 7.41], [2.269, 4.41, 13.081], [10.584, 3.553, 2.181], [11.458, 6.672, 15.019], [9.893, 14.093, 0.456], [14.792, 3.575, 0.812], [5.834, 2.209, 12.334], [2.419, 9.707, 3.718], [8.746, 3.145, 10.936], [2.121, 13.236, 1.392], [5.402, 2.786, 1.409], [8.634, 14.953, 2.956], [13.78, 5.908, 6.89], [4.728, 6.58, 2.469], [1.264, 5.87, 0.214], [6.883, 8.405, 1.73], [10.622, 6.135, 6.224], [9.399, 14.311, 9.33], [13.705, 9.531, 7.223], [1.605, 13.366, 9.191], [7.124, 9.568, 9.146], [4.59, 1.138, 9.941], [7.377, 0.014, 13.61], [0.925, 5.528, 5.105], [13.561, 13.77, 14.192], [5.595, 11.244, 0.695], [6.64, 4.601, 3.494], [5.845, 4.623, 8.172], [0.015, 9.715, 0.651], [13.16, 4.595, 11.839], [13.213, 0.055, 3.085], [10.515, 6.432, 10.558], [13.332, 0.59, 10.213], [4.518, 6.773, 11.251], [5.905, 1.008, 5.661], [9.091, 10.581, 7.277], [1.893, 7.468, 7.37], [13.255, 3.043, 6.707], [1.563, 0.789, 5.976], [7.942, 10.719, 11.672], [10.846, 14.874, 4.792], [12.178, 10.069, 13.019], [5.381, 0.197, 2.907], [12.383, 12.861, 1.56], [3.965, 12.525, 12.25], [0.145, 6.537, 9.514], [5.478, 11.844, 8.402]], "Te": [[12.779, 5.432, 2.145], [1.94, 7.454, 11.984], [7.6, 13.058, 6.734], [14.912, 2.645, 12.939], [15.111, 11.667, 2.728], [9.646, 8.644, 12.678], [14.146, 9.078, 9.971], [10.748, 8.172, 8.275], [7.716, 6.022, 10.648], [3.909, 14.45, 6.778], [7.658, 6.439, 5.988], [10.846, 8.208, 4.266], [11.287, 11.979, 5.001], [4.476, 7.575, 8.453], [2.733, 10.961, 10.18], [10.046, 0.498, 11.807], [10.672, 11.684, 9.519], [14.964, 13.765, 5.568], [8.598, 11.512, 0.772], [10.899, 12.536, 12.938], [6.165, 13.559, 10.626], [0.612, 0.061, 0.155], [0.137, 7.883, 3.641], [5.5, 9.461, 12.649], [10.742, 3.917, 9.036], [4.592, 3.557, 5.594], [3.596, 1.859, 14.055], [1.315, 10.237, 6.894], [12.078, 9.493, 0.665], [4.923, 14.05, 14.989], [10.825, 4.074, 13.33], [7.24, 2.011, 8.656], [4.461, 8.027, 4.871], [5.234, 11.913, 3.437], [8.574, 6.055, 1.461], [7.899, 2.329, 0.122], [3.542, 3.974, 9.748], [11.608, 0.33, 7.956], [14.74, 2.991, 4.336], [11.995, 1.456, 0.851], [2.528, 0.408, 3.067], [13.815, 6.905, 13.413], [3.095, 9.405, 0.906], [5.005, 5.319, 14.279], [0.026, 11.505, 13.56], [0.271, 1.815, 8.678], [2.347, 14.841, 11.55], [2.255, 4.047, 2.161], [14.175, 12.97, 10.308], [10.573, 3.0, 4.917]]}}, "run_times": ["melt and quench on a learned NEP in LAMMPS, and an anneal on PET-MAD-S 1.6, 6 runs (100 atoms): 1,160 to 1,489 s each on 4 vCPUs (AMD EPYC).", "r²SCAN+rVV10 relaxation in VASP, 5 runs (100 atoms): 1,075 to 2,016 s each on 16 vCPUs (AMD EPYC, Intel Xeon).", "a step, with no result, 3 runs: 138 to 17,177 s each on 16 vCPUs (AMD EPYC, Intel Xeon).", "r²SCAN+rVV10 elastic constants in VASP, 5 runs (100 atoms): 1,208 to 2,444 s each on 16 vCPUs (AMD EPYC, Intel Xeon).", "HSE06 levels in VASP, 3 runs (100 atoms): 162 to 246 s each on 16 vCPUs (AMD EPYC, Intel Xeon).", "r²SCAN optical spectrum in VASP, 3 runs (100 atoms): 388 to 1,022 s each on 16 vCPUs (AMD EPYC, Intel Xeon)."]}